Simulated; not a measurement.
{"formula": "(NH4)2CdNi(SCN)6", "space_group": "P2_1/c", "property": "Bader charges", "method": {"name": "r²SCAN+rVV10, with Bader's analysis of the density", "program": "our DFT code", "known_error": "In our tests on over 100 crystals, our DFT code's and VASP's mean charges of an element differed by 0.01 e in the median, and by about 0.3 e at most, in perchlorates, where our DFT code's match a calculation with all the electrons."}, "notes": ["Sites are numbered by element in the order of the structure's list, and are given only where an element's atoms differ by 0.05 e or more.", "A Bader charge is not an oxidation state: in a salt it's usually smaller, and in an alloy it also counts how the atoms share the space.", "Our own script averages the atoms' charges, and gives any maximum of the density on a bond between two like atoms of a non-metal or metalloid to those atoms.", "The remaining notes are on the crystal's structure and ground state.", "Without a U, the gap in r²SCAN+rVV10 of a compound with moments on an open d shell can be several times too narrow.", "r²SCAN+rVV10 can choose the wrong magnetic order, or give one to a crystal that really has none."], "caution": "The crystal's structure or ground state is in some doubt; see the notes after the results.", "values": {"mean_charges_e": {"Cd": 1.02, "Ni": 1.42, "C": 0.58, "N": -1.31, "H": 0.49, "S": 0.12}, "charges_of_unlike_sites_e": {"N1": -1.15, "N2": -1.37, "N3": -1.37, "N4": -1.35}, "mean_basin_volumes_Å3": {"Cd": 16.8, "Ni": 8.5, "C": 11.0, "N": 18.2, "H": 3.0, "S": 28.4}}, "structure": {"cell": {"a": 8.607, "b": 8.587, "c": 14.025, "beta": 122.24}, "sites": [["Cd", "2a", 0, 0, 0], ["Ni", "2d", 0.5, 0, 0.5], ["C", "4e", 0.1141, 0.0402, 0.2682], ["C", "4e", 0.2269, 0.6532, 0.0599], ["C", "4e", 0.4131, 0.187, 0.0871], ["N", "4e", 0.2483, 0.1439, 0.7228], ["N", "4e", 0.26, 0.0228, 0.3486], ["N", "4e", 0.3555, 0.6149, 0.0581], ["N", "4e", 0.4466, 0.2062, 0.5499], ["H", "4e", 0.1533, 0.1518, 0.6374], ["H", "4e", 0.1903, 0.0932, 0.7634], ["H", "4e", 0.2969, 0.2528, 0.7547], ["H", "4e", 0.3577, 0.0755, 0.7381], ["S", "4e", 0.0469, 0.6988, 0.066], ["S", "4e", 0.0881, 0.5736, 0.3459], ["S", "4e", 0.3653, 0.0403, 0.1428]], "relaxed_in": "r²SCAN+rVV10", "starting_structure": "a measured one from the Crystallography Open Database"}, "ground_state": {"method": "r²SCAN+rVV10", "program": "our DFT code", "energy_above_hull_meV_per_atom": 181, "magnetic_order": "ferromagnetic", "kind_of_order_is_decided_in_this_method": false}, "notes_on_the_results": {"notes": ["The remaining notes are on the crystal's structure and ground state.", "The magnetic order is undecided, since the lowest states are too close to rank with confidence. The spins lie 8.2 Å or more apart and hardly couple, so they would be paramagnetic at all but the lowest temperatures.", "The gap depends on the order: in r²SCAN+rVV10 and on the same k-points, another state, with opposed spins and no net moment, has a gap that is 0.08 eV wider."]}, "run_times": {"this_property": ["Our DFT code, r²SCAN+rVV10 single point with Bader charges (60 atoms, 54 k-points, spin-polarised): 2.8 min on 16 vCPUs (AMD EPYC)."]}}